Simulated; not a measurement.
{"film": "amorphous In–W oxide (In:W = 5:1)", "defect": "one added H", "series": "Added H atoms in amorphous In–W oxide (In:W = 5:1), from site to site", "method": "Plane-wave PAW DFT in our DFT code, at the one k-point (¼, ¼, ¼) and at the film's own fixed lattice. r²SCAN found the structures, with the middle of a smooth cutoff at 330 eV in the searches and then at 540 eV. HSE06, DD-PBE0 and HISS are single points at those structures, at 510 eV. DD-PBE0 has 1/ε∞ = 0.258 of exact exchange, by the film's calculated ε∞, and HISS is a double range-separated hybrid. An even number of electrons was relaxed without spin, and then tested for a lower magnetic state in r²SCAN, but in the hybrids' single points only at saddles with a narrow gap, and where W has about a fifth or more of r²SCAN's highest filled level. \"HSE06, relaxed\" is no single point, but has each structure converged again in HSE06. At each charge DFT relaxed starting structures about the site, and for a full shell that stayed there a learned potential proposed more. The lowest form at the site was taken, which needn't be the lowest in the cell. Where hops were searched, it then settled, step by step, into any lower minimum that it reaches with its electrons kept, either over less than 0.2 eV or, if that minimum is no hop away, by a way no higher than its lowest hop. Values are for the settled form unless they say otherwise. No search was made for single electrons on one or two W ions, which r²SCAN may not hold. H was searched throughout one sphere, of radius 3.5 Å about an O, so its forms lie at different places. At +1 it's a hydroxyl. At −1 it was searched as H⁻ on metal, and separately as a hydroxyl beside two electrons that metals trap within 4.2 Å of the H, and a level takes the lower of those in each method unless it says otherwise. That second search mostly began by drawing two metals together as the O between them made way, or by making room for a lone pair on any Sn, Sb or Ge. It had no learned potential, hops or settling, so how fast its form arises is unknown, and charge 0 wasn't started from it. A hop moves an O or H by over 1.5 Å to another site, or changes what an H is bonded to. It keeps any trapped electrons at every minimum and saddle on its way, and in r²SCAN has a barrier back of at least 0.15 eV. Its barrier is r²SCAN's highest saddle over the start, with no zero-point energy or correction for images. Where it has several, those within 0.1 eV of that one were tested too, and some lower ones, as where its prefactor is large. Its rate adds the waiting time over any of them that lengthens the wait by a quarter or more in some method. An untested one may still be the slowest. A rate is along that one way, and counts no time in any minimum but the start. A hop's end may fall further. A single hop may be undone, so these aren't the activation energies of diffusion. Climbing-image nudged elastic bands (NEBs) ran towards the likeliest neighbouring minima. A saddle was sought at each hump, and any that converged was relaxed down both sides, until saddles, or NEBs with no hump, joined the two ends, or a few rounds had run. The lowest hops found are given, with each sort of end in turn. Rates are from harmonic transition-state theory with quantum modes and no thermal expansion, times Skodje and Truhlar's tunnelling factor for a parabolic barrier. A prefactor is one saddle's rate divided by exp(−barrier/kT), so it includes the zero-point energy, which the barrier leaves out. Every method's rate has r²SCAN's prefactor, in which any other mode within 15 cm⁻¹ of zero counts as 15. The modes are the whole cell's, at the lower cutoff. Structures and charges are r²SCAN's. A metal counts as bonded to O and to H within 2.65 and 2.45 Å for In and 2.55 and 2.25 Å for W. A bond to O is broken or made if it passes that by 0.15 Å on both sides. Coordinates are in Å from the O, the vacant site, the H or the middle of two H.", "film's_making": "The film is modelled by 6 cubic and periodic cells of 165 atoms, with no surface and no hydrogen of their own. They're fully oxidised (In at +3, W at +6), so no cation dopes them, and they have no carriers. A learned potential cooled each from a melt, at 30 K/ps from 1,900 to 700 K, at no pressure. Its cations began mixed at random, and cells so small can't show whether they would separate. r²SCAN relaxed the cells to zero pressure, though a cube keeps a shear stress, mostly of 1 to 2 GPa, and aged them: it put a vacancy (neutral, and +2) or a proton at each O, or a hydride beside each metal atom, relaxed, undid that and relaxed again, and kept forms that were over 0.04 eV lower with no O–O or metal–metal bond. A wider search can still find lower ones. A sputtered or ALD film isn't made so, and its structure may differ.", "known_errors": "A random sample of defects was repeated, across some tens of amorphous oxides of In or Sn with various other cations. At the same structures, 55 r²SCAN barriers differed in VASP by 0.04 eV (root mean square; 5% of their mean). Against the RPA at the same structures, 227 barriers differed by 14% of their mean in r²SCAN, 8% in HSE06, 7% in DD-PBE0 and 18% in HISS (root mean squares). On average r²SCAN's were 7% lower, and HISS's 7% higher. The following tests are of the same methods in amorphous In–Ga–Zn oxides, and not in this film. At 34 sites r²SCAN's search was repeated with twice the effort and another seed. Of their 50 lowest barriers, 37 stayed within 0.05 eV. The rest moved by a median of 24%, and three several-fold, mostly as the defect began in another form. At the full cutoff and with opposite finite differences, 12 hops' r²SCAN prefactors moved by 0.08 of a decade (root mean square; 20%), but the harmonic approximation itself wasn't tested. Converged again in cells eight times as large, in r²SCAN at the lower cutoff, 61 barriers moved by 0.10 eV (root mean square; 12% of their mean), and most where the defect rearranges the film widely. Nine more had saddles whose filled level lay over r²SCAN's conduction edge or within 0.3 eV of it, and at least four of those ionised. Even with their electrons kept at the defect, the nine fell by 25% on average (17% in HSE06 at those structures), and two by over 75%. ", "lab_check": "Nothing that this method gives for defects in this film has been checked against measurements. Against six measured amorphous oxides with Sn or Mg, HSE06's gaps were on average 31% too narrow, and HISS's and DD-PBE0's 12 and 15% off (root mean squares). What follows is of the same method in oxides of In, Ga and Zn alone. We found no measurement of single hops in a film, or of H⁻'s, so only H⁺'s long-range diffusion was tested. For H⁺ in crystalline In₂O₃, HSE06's diffusivity at 450 °C was 6 times the measured one, within our bar of 30 times, but its activation energy was 44% (0.21 eV) too high, which misses our bar of 25%. In amorphous InGaZnO₄, HSE06's diffusivity (a geometric mean of eight cells) was off from four measured ones by a factor of 12 (from the logarithms' root mean square), within the bar of 30, being about 12 times too low at 100 °C and 19 times too high at 400. Its activation energy was 54% (0.44 eV) over the slope through those four, which misses the bar of 25%, and the other methods' were 46 to 68% over. The search was widened after the first comparison, in which HSE06 had a factor of 14 and 61%. The four are from one study, by way of a later paper's figure, of films rich in H whose ratio we took to be 1:1:1, and don't lie on one line: deuterium's slope up to 200 °C is 0.89 eV, and H's from 300 °C is 1.29. In crystalline ZnO, where we set no bar as measured slopes disagree, HSE06's diffusivity at 300 °C was about 85 times two measured ones, which traps may lower. Models of films' anneals and transistors' drift that were built on like calculations have missed their tests against measurements.", "cell": {"atoms": "In50 W10 O105", "side_Å": 13.11, "film's_density_g/cm³": 6.73}, "site": "cell 1, site 85, an O that was chosen at random, apart from its cell's others", "charges": [{"charge": "+1", "start": {"hydrogen_is": "a hydroxyl", "hydrogen": [{"nearest_O_Å": 0.972, "next_O_Å": 2.23, "between_those_O_Å": 2.79, "nearest_O's_metals": "In at 2.22 Å (6 O), In at 2.28 Å (5 O), In at 2.38 Å (6 O)", "Bader_charge_e": 0.6}]}, "search": "16 relaxations at neighbouring places, 27 NEBs and 28 saddles", "hops": [{"hop": "the proton moves to another O", "saddles_on_the_way": 2, "at_the_highest": "H turns on its O", "H_moves_Å": [2.88], "film's_change": {"furthest_move": "O by 0.32 Å"}, "saddle": {"its_unstable_mode_moves_most": "H", "hydrogen": [{"nearest_O_Å": 0.963, "next_O_Å": 2.41, "between_those_O_Å": 2.91, "nearest_O's_metals": "In at 2.13 Å (6 O), In at 2.18 Å (6 O)", "Bader_charge_e": 0.54}], "atoms_within_3.5_Å_of_the_moving_H_xyz": "H 0.00 0.00 0.00; O 0.78 -0.01 -0.56; In 1.33 1.96 0.17; O -0.77 2.25 0.39; In -1.58 -1.96 0.25; O 0.05 -1.90 1.76; O 1.40 1.06 2.03; In 0.69 -1.23 -2.31; O -2.79 -0.17 0.51; O -0.89 -2.40 -1.61; In -2.20 1.61 1.79; O -0.72 0.06 -3.31", "imaginary_wavenumber_cm⁻¹": 494}, "end": {"hydrogen_is": "a hydroxyl", "hydrogen": [{"nearest_O_Å": 0.994, "next_O_Å": 1.79, "between_those_O_Å": 2.58, "nearest_O's_metals": "In at 2.18 Å (6 O), In at 2.22 Å (6 O), In at 2.24 Å (6 O)", "Bader_charge_e": 0.61}]}, "end_over_the_start_eV": {"r²SCAN": 0.49, "HSE06": 0.51, "DD-PBE0": 0.52, "HISS": 0.57, "HSE06, relaxed": 0.51}, "barrier_eV": {"r²SCAN": 0.65, "HSE06": 0.65, "DD-PBE0": 0.65, "HISS": 0.63, "HSE06, relaxed": 0.65}, "barrier's_range_across_methods": {"eV": 0.03, "percent_of_their_mean": 4}, "zero-point_change_eV": -0.02, "other_saddles_that_slow_it": [{"over_r²SCAN's_highest_eV": {"r²SCAN": -0.08, "HSE06": -0.04, "DD-PBE0": -0.02, "HISS": 0.1}, "imaginary_wavenumber_cm⁻¹": 719, "zero-point_change_eV": -0.13, "prefactor_THz": {"100 °C": 370.0, "250 °C": 140.0, "400 °C": 78.0}}], "rates": {"100 °C": {"prefactor_THz": 16.0, "log10_of_the_rate_per_second": {"r²SCAN": 4.4, "HSE06": 4.4, "DD-PBE0": 4.4, "HISS": 4.4, "HSE06, relaxed": 4.4}, "range_in_decades": 0.1, "H's_rate_over_D's": 1.5}, "250 °C": {"prefactor_THz": 15.0, "log10_of_the_rate_per_second": {"r²SCAN": 6.9, "HSE06": 6.9, "DD-PBE0": 6.9, "HISS": 6.8, "HSE06, relaxed": 6.9}, "range_in_decades": 0.1, "H's_rate_over_D's": 1.5}, "400 °C": {"prefactor_THz": 15.0, "log10_of_the_rate_per_second": {"r²SCAN": 8.3, "HSE06": 8.3, "DD-PBE0": 8.3, "HISS": 8.2, "HSE06, relaxed": 8.3}, "range_in_decades": 0.1, "H's_rate_over_D's": 1.4}}, "notes": ["Its rates, and H's over D's (in r²SCAN), count the other saddle given too, while the barrier and the prefactor beside them are those of r²SCAN's highest alone. A height over it is from single points at both saddles, as the search left them, with spin tested only at a narrow gap. Relaxed HSE06 takes HSE06's."]}, {"hop": "the proton moves to another O", "saddles_on_the_way": 2, "H_moves_Å": [3.99], "film's_change": {"furthest_move": "O by 0.26 Å"}, "saddle": {"its_unstable_mode_moves_most": "H", "hydrogen": [{"nearest_O_Å": 1.229, "next_O_Å": 1.27, "between_those_O_Å": 2.41, "nearest_O's_metals": "In at 2.13 Å (6 O), W at 2.21 Å (6 O), In at 2.23 Å (6 O)", "Bader_charge_e": 0.6}], "atoms_within_3.5_Å_of_the_moving_H_xyz": "H 0.00 0.00 0.00; O -0.01 -0.08 -1.23; O 0.59 -0.23 1.10; In 1.45 -1.56 -0.42; In 1.25 1.59 -1.65; O -0.22 -2.66 0.22; In -0.61 -1.81 2.08; O -0.55 2.67 -0.99; In 1.58 1.49 1.96; O 2.84 0.00 -1.01; O 2.21 2.36 0.14; O -2.20 -0.25 2.37; O -0.26 2.31 2.33; O -2.25 -0.28 -2.42; O -2.82 1.82 -0.22; W -0.65 -0.47 -3.30", "imaginary_wavenumber_cm⁻¹": 1276}, "end": {"hydrogen_is": "a hydroxyl", "hydrogen": [{"nearest_O_Å": 0.965, "next_O_Å": 2.31, "between_those_O_Å": 2.49, "nearest_O's_metals": "W at 2.20 Å (6 O), In at 2.23 Å (6 O), In at 2.25 Å (6 O)", "Bader_charge_e": 0.59}]}, "end_over_the_start_eV": {"r²SCAN": -0.03, "HSE06": -0.05, "DD-PBE0": -0.05, "HISS": -0.07, "HSE06, relaxed": -0.04}, "barrier_eV": {"r²SCAN": 0.8, "HSE06": 0.82, "DD-PBE0": 0.83, "HISS": 0.91, "HSE06, relaxed": 0.82}, "barrier's_range_across_methods": {"eV": 0.11, "percent_of_their_mean": 13}, "zero-point_change_eV": -0.12, "other_saddles_that_slow_it": [{"over_r²SCAN's_highest_eV": {"r²SCAN": -0.14, "HSE06": -0.17, "DD-PBE0": -0.18, "HISS": -0.28}, "imaginary_wavenumber_cm⁻¹": 494, "zero-point_change_eV": -0.02, "prefactor_THz": {"100 °C": 16.0, "250 °C": 15.0, "400 °C": 15.0}}], "rates": {"100 °C": {"prefactor_THz": 720.0, "log10_of_the_rate_per_second": {"r²SCAN": 3.9, "HSE06": 3.7, "DD-PBE0": 3.6, "HISS": 2.6, "HSE06, relaxed": 3.7}, "range_in_decades": 1.3, "H's_rate_over_D's": 5.7}, "250 °C": {"prefactor_THz": 130.0, "log10_of_the_rate_per_second": {"r²SCAN": 6.3, "HSE06": 6.1, "DD-PBE0": 6.1, "HISS": 5.4, "HSE06, relaxed": 6.1}, "range_in_decades": 0.9, "H's_rate_over_D's": 3.1}, "400 °C": {"prefactor_THz": 58.0, "log10_of_the_rate_per_second": {"r²SCAN": 7.7, "HSE06": 7.5, "DD-PBE0": 7.5, "HISS": 7.0, "HSE06, relaxed": 7.5}, "range_in_decades": 0.7, "H's_rate_over_D's": 2.4}}, "notes": ["Its rates, and H's over D's (in r²SCAN), count the other saddle given too, while the barrier and the prefactor beside them are those of r²SCAN's highest alone. A height over it is from single points at both saddles, as the search left them, with spin tested only at a narrow gap. Relaxed HSE06 takes HSE06's."]}, {"hop": "the proton moves to another O", "saddles_on_the_way": 3, "H_moves_Å": [3.51], "film's_change": {"furthest_move": "O by 0.55 Å", "move_over_0.5_Å": "1 O", "bonds_broken": "1 In–O"}, "saddle": {"its_unstable_mode_moves_most": "H", "hydrogen": [{"nearest_O_Å": 0.989, "next_O_Å": 1.91, "between_those_O_Å": 2.7, "nearest_O's_metals": "W at 1.89 Å (5 O), In at 2.56 Å (6 O)", "Bader_charge_e": 0.65}], "atoms_within_3.5_Å_of_the_moving_H_xyz": "H 0.00 0.00 0.00; O -0.40 -0.68 0.60; O -0.54 0.85 -1.62; O 0.45 2.18 0.76; O 2.46 -0.13 -0.13; In -2.25 -0.30 -1.12; W -1.37 -0.23 2.15; In 2.13 1.22 1.52; In 0.01 2.85 -1.14; O 1.60 -1.11 -2.46; O -0.07 0.53 3.10; O -3.02 -1.11 0.67; O -2.49 1.12 1.93; W 2.77 -1.53 -1.17; O 1.87 -2.91 -0.17", "imaginary_wavenumber_cm⁻¹": 70}, "end": {"hydrogen_is": "a hydroxyl", "hydrogen": [{"nearest_O_Å": 0.973, "next_O_Å": 2.05, "between_those_O_Å": 2.97, "nearest_O's_metals": "W at 2.09 Å (5 O), In at 2.18 Å (5 O)", "Bader_charge_e": 0.61}]}, "end_over_the_start_eV": {"r²SCAN": 0.17, "HSE06": 0.19, "DD-PBE0": 0.2, "HISS": 0.24, "HSE06, relaxed": 0.2}, "barrier_eV": {"r²SCAN": 0.88, "HSE06": 0.91, "DD-PBE0": 0.92, "HISS": 1.0}, "barrier's_range_across_methods": {"eV": 0.12, "percent_of_their_mean": 13}, "zero-point_change_eV": -0.06, "other_saddles_that_slow_it": [{"over_r²SCAN's_highest_eV": {"r²SCAN": -0.01, "HSE06": -0.04, "DD-PBE0": -0.03, "HISS": -0.01}, "imaginary_wavenumber_cm⁻¹": 333, "zero-point_change_eV": -0.12, "prefactor_THz": {"100 °C": 330.0, "250 °C": 130.0, "400 °C": 74.0}}, {"over_r²SCAN's_highest_eV": {"r²SCAN": -0.07, "HSE06": -0.02, "DD-PBE0": -0.01, "HISS": 0.03}, "imaginary_wavenumber_cm⁻¹": 180, "zero-point_change_eV": -0.07, "prefactor_THz": {"100 °C": 190.0, "250 °C": 140.0, "400 °C": 130.0}}], "rates": {"100 °C": {"prefactor_THz": 43.0, "log10_of_the_rate_per_second": {"r²SCAN": 1.7, "HSE06": 1.2, "DD-PBE0": 1.1, "HISS": -0.1}, "range_in_decades": 1.8, "H's_rate_over_D's": 1.5}, "250 °C": {"prefactor_THz": 31.0, "log10_of_the_rate_per_second": {"r²SCAN": 4.9, "HSE06": 4.6, "DD-PBE0": 4.5, "HISS": 3.6}, "range_in_decades": 1.3, "H's_rate_over_D's": 1.4}, "400 °C": {"prefactor_THz": 26.0, "log10_of_the_rate_per_second": {"r²SCAN": 6.7, "HSE06": 6.4, "DD-PBE0": 6.4, "HISS": 5.7}, "range_in_decades": 1.0, "H's_rate_over_D's": 1.3}}, "notes": ["At the saddle, a run in relaxed HSE06 failed.", "Its rates, and H's over D's (in r²SCAN), count the other saddles given too, while the barrier and the prefactor beside them are those of r²SCAN's highest alone. A height over it is from single points at both saddles, as the search left them, with spin tested only at a narrow gap."]}]}, {"charge": "−1", "start": {"hydrogen_is": "H on metal", "hydrogen": [{"nearest_O_Å": 2.574, "its_metals": "In at 1.87 Å (4 O), In at 1.97 Å (4 O)", "Bader_charge_e": -0.44}]}, "search": "64 relaxations at neighbouring places, 20 NEBs and 21 saddles", "ionising": "It can give electrons to the conduction band, as it becomes a hydroxyl. In r²SCAN the lowest such way found has its top 1.28 eV over the start. That is only an upper bound, and has no rate, since the band lies well over its true edge at this k-point.", "hops": [{"hop": "H moves among the metals", "saddles_on_the_way": 1, "H_moves_Å": [3.66], "film's_change": {"furthest_move": "O by 1.33 Å", "move_over_0.5_Å": "4 O", "bonds_broken": "4 In–O", "bonds_made": "3 In–O"}, "saddle": {"its_unstable_mode_moves_most": "H", "hydrogen": [{"nearest_O_Å": 2.099, "its_metals": "In at 1.72 Å (4 O)", "Bader_charge_e": -0.33}], "atoms_within_3.5_Å_of_the_moving_H_xyz": "H 0.00 0.00 0.00; In 0.80 0.05 1.53; O -1.08 -1.13 -1.40; O -1.41 -0.21 2.12; O 2.37 -1.08 0.50; O -1.30 1.92 -1.29; W -2.05 0.34 -1.73; O 2.23 1.45 -1.00; In -1.51 -2.20 1.12; O 1.00 2.13 1.80; In 1.84 -0.14 -2.44; O -0.04 0.61 -3.22; O -3.33 0.23 -0.50", "imaginary_wavenumber_cm⁻¹": 172}, "end": {"hydrogen_is": "H on metal", "hydrogen": [{"nearest_O_Å": 2.196, "its_metals": "In at 1.81 Å (4 O), In at 1.84 Å (4 O)", "Bader_charge_e": -0.39}]}, "end_over_the_start_eV": {"r²SCAN": 0.41, "HSE06": 0.23, "DD-PBE0": 0.23, "HISS": 0.12, "HSE06, relaxed": 0.24}, "barrier_eV": {"r²SCAN": 1.02, "HSE06": 1.02, "DD-PBE0": 1.03, "HISS": 1.12}, "barrier's_range_across_methods": {"eV": 0.1, "percent_of_their_mean": 10}, "zero-point_change_eV": -0.03, "rates": {"100 °C": {"prefactor_THz": 21.0, "log10_of_the_rate_per_second": {"r²SCAN": -0.4, "HSE06": -0.5, "DD-PBE0": -0.6, "HISS": -1.8}, "range_in_decades": 1.4, "H's_rate_over_D's": 1.1}, "250 °C": {"prefactor_THz": 21.0, "log10_of_the_rate_per_second": {"r²SCAN": 3.5, "HSE06": 3.5, "DD-PBE0": 3.4, "HISS": 2.5}, "range_in_decades": 1.0, "H's_rate_over_D's": 1.1}, "400 °C": {"prefactor_THz": 21.0, "log10_of_the_rate_per_second": {"r²SCAN": 5.7, "HSE06": 5.7, "DD-PBE0": 5.6, "HISS": 4.9}, "range_in_decades": 0.8, "H's_rate_over_D's": 1.1}}, "notes": ["At the saddle, a run in relaxed HSE06 failed."]}, {"hop": "from H on metal to a hydroxyl", "saddles_on_the_way": 1, "H_moves_Å": [3.05], "film's_change": {"furthest_move": "In by 0.79 Å", "move_over_0.5_Å": "1 In", "bonds_broken": "1 In–O"}, "saddle": {"its_unstable_mode_moves_most": "H", "hydrogen": [{"nearest_O_Å": 1.308, "next_O_Å": 2.67, "between_those_O_Å": 2.87, "nearest_O's_metals": "W at 2.00 Å (6 O), In at 2.24 Å (5 O), In at 2.24 Å (5 O)", "its_metals": "In at 1.95 Å (3 O), In at 2.41 Å (5 O)", "Bader_charge_e": 0.15}], "atoms_within_3.5_Å_of_the_moving_H_xyz": "H 0.00 0.00 0.00; O 0.70 0.07 -1.10; In -0.57 -0.86 1.65; In 2.18 -1.02 0.17; O -0.87 -2.32 -0.97; O -1.80 2.22 -0.14; In 0.29 -1.56 -2.58; W 1.66 1.51 -2.12; O 1.38 -2.00 2.02; O 1.33 2.84 -1.00; O -0.46 0.48 3.27; O 2.86 0.16 1.74; O 3.18 0.64 -0.90", "imaginary_wavenumber_cm⁻¹": 1185}, "end": {"hydrogen_is": "a hydroxyl", "hydrogen": [{"nearest_O_Å": 0.985, "next_O_Å": 1.86, "between_those_O_Å": 2.82, "nearest_O's_metals": "W at 2.07 Å (6 O), In at 2.33 Å (4 O), In at 2.36 Å (5 O)", "Bader_charge_e": 0.64}], "trapped_electrons": {"of_the_highest_filled_level": "In with 3 O has 20% (and gains 0.58 e), In with 4 O has 17% (and gains 0.51 e)", "closest_of_those_metals": "In–In at 2.81 Å, against 3.79 in the perfect film"}}, "end_over_the_start_eV": {"r²SCAN": -0.21, "HSE06": -0.36, "DD-PBE0": -0.34, "HISS": -0.21, "HSE06, relaxed": -0.38}, "barrier_eV": {"r²SCAN": 1.11, "HSE06": 1.12, "DD-PBE0": 1.16, "HISS": 1.39, "HSE06, relaxed": 1.13}, "barrier's_range_across_methods": {"eV": 0.29, "percent_of_their_mean": 24}, "zero-point_change_eV": -0.1, "rates": {"100 °C": {"prefactor_THz": 1200.0, "log10_of_the_rate_per_second": {"r²SCAN": 0.2, "HSE06": -0.1, "DD-PBE0": -0.6, "HISS": -3.7, "HSE06, relaxed": -0.2}, "range_in_decades": 3.9, "H's_rate_over_D's": 3.3}, "250 °C": {"prefactor_THz": 410.0, "log10_of_the_rate_per_second": {"r²SCAN": 4.0, "HSE06": 3.8, "DD-PBE0": 3.4, "HISS": 1.2, "HSE06, relaxed": 3.7}, "range_in_decades": 2.8, "H's_rate_over_D's": 2.0}, "400 °C": {"prefactor_THz": 270.0, "log10_of_the_rate_per_second": {"r²SCAN": 6.2, "HSE06": 6.0, "DD-PBE0": 5.8, "HISS": 4.0, "HSE06, relaxed": 6.0}, "range_in_decades": 2.1, "H's_rate_over_D's": 1.7}}}]}], "note_on_the_runs": "A run of rough relaxations has up to four, with the time of all and the steps of the longest.", "run_times": ["rough r²SCAN relaxations of a search, in our DFT code, 22 runs (166 atoms): 282 to 2,639 s each on 4 vCPUs (AMD EPYC, Intel Xeon).", "rough r²SCAN bands, with their saddles and descents, in our DFT code, 47 runs (166 atoms): 195 to 7,156 s each on 4 vCPUs (AMD EPYC, Intel Xeon).", "r²SCAN saddle search and single point, in our DFT code, 6 runs (166 atoms): 395 to 1,364 s each on 8 vCPUs (AMD EPYC, Intel Xeon).", "single points in HSE06, DD-PBE0, HISS, with the search for lower states, in our DFT code, 10 runs (166 atoms): 44 to 149 s each on one H100.", "HSE06 saddle search and single point, in our DFT code, 3 runs (166 atoms): 37 to 46 s each on one H100.", "r²SCAN relaxation and single point, in our DFT code, 5 runs (166 atoms): 254 to 634 s each on 8 vCPUs (AMD EPYC, Intel Xeon).", "HSE06 relaxation and single point, in our DFT code, 5 runs (166 atoms): 25 to 44 s each on one H100.", "the whole cell's rough r²SCAN force constants, by finite differences, in our DFT code, 10 runs (166 atoms): 169 to 245 s each on one H100.", "single points in r²SCAN, HSE06, DD-PBE0, HISS, with the search for lower states, in our DFT code, 6 runs (166 atoms): 48 to 82 s each on one H100."]}